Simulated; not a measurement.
{"material": "amorphous SiO₂/largely crystalline HfO₂ with an oxide layer of 75% Yb and 25% Ta", "family": "dipole layers between amorphous silica and largely crystalline hafnia", "design": {"dopant": "Yb", "codopant": "Ta", "share": 25}, "added_cations_1e14_per_cm2": {"Ta": 1.81, "Yb": 5.44}, "method": "Learned potentials made this structure. NEP89 quenched the two films, and PET-MAD relaxed them, and then, with every mass set to 25 u, melted the middle of the stack at 5000 K, held it at 3200 K for 4.5 ps, cooled it to 1400 K in 9 ps and then to 100 K, and relaxed it. r²SCAN in VASP at 420 eV (PAW, Γ point, dipole correction) then relaxed it for up to 12 steps, towards 0.12 eV/Å. Atoms tagged 0 stayed where the potentials put them, and those tagged 2 moved as one body. A threshold shift is the vacuum step of a blank, which is the same stack with a layer of HfO₂, less this stack's. The learned potential is poor for open 4f shells, so it melted Lu in place of Yb, and only the DFT relaxation tells the two apart. There Yb is trivalent, with its 4f electrons held in the core, so their levels are left out of the gap. Our DFT code has no PAW file of Eu, Gd or Yb with 4f in the core, so VASP calculated these cells. The undoped ones are our DFT code's.", "check_against_measurements": "This method missed its check: for six elements, differences between mean shifts were 0.32 V off, where 0.25 was allowed and predicting no change gives 0.44. That supports a large change's direction, and not its size. The other quantities are unchecked. No measured shift was compared for Yb.", "limits": "There is no silicon channel, gate metal or fixed charge, and the layer was put at the interface by hand. The potentials have no explicit long-range electrostatics. PET-MAD's energies favour large dipoles more than r²SCAN's do, so it probably exaggerates differences between layers. The slab's free faces can set its gap. The melt's height is fixed by an assumed volume for each oxide, which the added thickness mostly repeats.", "note": "This is one small glass. Its step scatters from glass to glass by 0.6 to 1.2 V, depending on the layer, so only the mean of many is a prediction. A state's shares are of its weight inside VASP's PAW spheres, and another division would give other shares.", "zero_of_the_shifts": "The blank only adds HfO₂ to HfO₂, which should shift nothing, yet its vacuum step lies 0.26 ± 0.05 V from that of the stack with no layer, for an unknown cause. So the zero of these shifts is unsure by about that much, and those from the blank were mostly more negative than the measured ones.", "threshold_shift_of_all_cells_V": {"mean": 0.003, "standard_error": 0.075, "cells": 128, "mean_from_the_stack_with_no_layer": 0.268}, "r2SCAN": {"vacuum_step_hafnia_less_silica_eV": -1.841, "slab_gap_eV": 4.113, "highest_filled_state_shares": {"O": 0.92, "Si": 0.01, "Hf": 0.0, "Yb": 0.08, "Ta": 0.0}, "lowest_empty_state_shares": {"O": 0.15, "Si": 0.0, "Hf": 0.65, "Yb": 0.03, "Ta": 0.17}, "threshold_shift_V": 0.925, "largest_force_left_eV_per_angstrom": 0.096, "dopants": {"Ta": {"effective_coordination_number": 4.96, "oxygen_bond_angstrom": 1.937, "share_of_its_oxygens_on_Si": 0.09, "share_of_its_oxygens_on_Hf": 0.82}, "Yb": {"effective_coordination_number": 5.32, "oxygen_bond_angstrom": 2.192, "share_of_its_oxygens_on_Si": 0.37, "share_of_its_oxygens_on_Hf": 0.7}}, "Si_O_Si_bridges": 42, "oxygens_on_one_Si": 12, "O_O_bonds": 0}, "structure_from_the_learned_potentials": {"cell_angstrom": [10.5, 10.5, 30.0], "elements": "O O O O O O O O O O Si O O Si O Si O Si Si Si O O Si O Si Si O O O O O O O O O Si Si Si Si O O O O Si Si Si Si O O O O O O Si O Si Si Si O Si Si O O O Si O O O O O O O O O Hf O O Hf O O O O Hf Hf O Hf Hf O O O O O O O Hf Hf Hf O O O Hf O O O O Hf O O O O O Hf Hf O O O O Hf O O O Hf Hf O O Hf Hf O O O Hf O Hf O O Hf Hf O Hf O Hf O O O O O O Yb Yb O Yb O Ta Yb O O O O O O O O O Yb Yb Ta", "tags": "1111110101100110011011001100011111101000000011001010110101000101010000002122121222221111211211111221122111122212122222112121221122222111112122111111111111111111111111", "positions_angstrom": [[1.137, 6.169, 10.832], [2.303, 7.184, 13.005], [1.329, 2.462, 18.957], [1.394, 0.346, 10.162], [9.575, 4.965, 11.554], [0.776, 7.823, 15.175], [4.453, 9.65, 7.203], [9.834, 1.244, 14.175], [8.537, 1.467, 6.754], [9.165, 7.431, 11.01], [2.414, 6.009, 11.879], [7.376, 3.233, 5.441], [0.946, 4.693, 7.443], [2.096, 3.658, 13.999], [5.648, 0.034, 10.957], [6.876, 3.673, 9.365], [5.668, 2.308, 6.966], [5.836, 9.214, 11.89], [1.569, 1.907, 10.635], [7.638, 4.477, 6.482], [7.226, 4.468, 10.72], [6.989, 2.09, 9.813], [7.037, 1.801, 6.226], [3.736, 7.984, 9.262], [10.03, 2.382, 13.027], [10.397, 10.268, 9.953], [4.227, 7.091, 6.855], [0.634, 2.072, 7.035], [2.06, 8.692, 7.336], [0.124, 10.17, 16.16], [2.547, 4.63, 12.77], [3.768, 6.026, 10.94], [7.357, 9.086, 12.343], [0.238, 2.079, 11.611], [9.394, 8.322, 13.505], [10.15, 5.696, 7.467], [1.67, 8.4, 13.918], [1.544, 3.213, 7.772], [5.978, 0.838, 9.614], [6.539, 0.26, 5.85], [0.088, 8.867, 9.169], [5.784, 6.479, 8.832], [7.687, 3.846, 7.98], [4.573, 2.698, 8.092], [8.903, 8.679, 12.04], [4.738, 6.986, 10.032], [0.469, 8.68, 7.587], [9.09, 5.178, 6.342], [5.586, 7.833, 11.095], [5.279, 3.87, 9.007], [4.809, 9.487, 13.111], [10.352, 9.984, 6.811], [2.882, 1.885, 11.521], [9.727, 0.984, 15.789], [9.738, 0.863, 8.941], [8.169, 4.379, 12.038], [5.798, 6.813, 7.224], [10.017, 6.141, 10.524], [4.536, 1.378, 9.048], [9.944, 0.983, 7.341], [3.575, 8.362, 7.673], [9.509, 9.984, 11.261], [6.461, 5.6, 6.396], [0.502, 3.43, 13.786], [6.073, 9.755, 7.066], [2.952, 2.196, 14.196], [9.519, 5.755, 8.96], [6.605, 8.215, 6.914], [3.15, 3.108, 7.432], [6.627, 10.364, 8.482], [1.504, 2.949, 9.36], [10.481, 7.232, 7.07], [4.79, 1.479, 22.741], [7.428, 5.2, 13.244], [1.288, 8.2, 24.131], [1.285, 9.454, 22.548], [2.614, 4.746, 18.517], [6.536, 5.615, 23.03], [6.196, 2.12, 16.804], [1.29, 6.728, 22.743], [6.536, 4.241, 24.501], [8.284, 9.456, 22.548], [10.037, 5.617, 23.031], [4.789, 2.948, 24.132], [1.742, 10.307, 18.64], [3.351, 6.723, 18.8], [1.307, 4.084, 20.345], [9.16, 7.349, 17.283], [8.287, 6.731, 22.741], [8.153, 0.015, 18.704], [7.936, 7.684, 19.603], [1.29, 4.202, 22.551], [0.118, 4.815, 18.411], [6.558, 10.221, 20.929], [1.436, 3.68, 17.258], [1.365, 9.379, 20.349], [3.268, 1.571, 19.198], [3.039, 1.801, 24.558], [3.037, 4.242, 24.509], [3.0, 2.943, 20.726], [8.452, 4.264, 20.458], [10.032, 1.802, 24.558], [3.039, 7.052, 24.559], [5.269, 7.813, 19.347], [10.085, 3.026, 20.695], [4.416, 2.049, 15.736], [5.186, 3.729, 14.827], [6.537, 9.492, 24.506], [8.288, 1.484, 22.732], [4.787, 6.73, 22.739], [3.104, 0.218, 20.858], [10.035, 0.366, 23.032], [4.61, 4.295, 20.442], [6.536, 7.05, 24.558], [10.037, 7.052, 24.557], [4.793, 9.455, 22.546], [4.784, 4.203, 22.55], [3.037, 0.366, 23.031], [5.152, 6.69, 14.367], [3.02, 5.551, 20.854], [1.286, 1.479, 22.748], [4.758, 9.438, 20.36], [4.789, 8.2, 24.13], [10.063, 0.172, 20.798], [3.038, 9.493, 24.5], [8.287, 2.95, 24.127], [6.604, 0.148, 17.299], [3.085, 2.209, 17.167], [8.287, 4.208, 22.545], [6.542, 1.799, 24.555], [8.286, 8.2, 24.132], [10.036, 4.244, 24.502], [6.54, 0.363, 23.03], [3.636, 7.737, 17.103], [5.027, 0.175, 15.766], [6.715, 6.976, 18.195], [8.394, 9.438, 20.394], [6.807, 5.528, 16.421], [1.287, 2.952, 24.135], [8.232, 0.277, 15.984], [3.038, 5.614, 23.035], [10.032, 9.493, 24.503], [4.854, 0.127, 18.709], [8.082, 5.412, 18.757], [1.256, 7.233, 18.333], [10.229, 8.228, 20.085], [2.165, 4.285, 15.5], [9.772, 1.625, 19.077], [6.555, 3.789, 17.991], [1.391, 9.626, 12.914], [3.061, 0.337, 12.907], [10.061, 5.604, 20.782], [6.185, 5.261, 14.677], [1.769, 8.884, 16.878], [2.806, 9.188, 14.9], [10.172, 2.21, 16.787], [6.544, 8.589, 16.833], [6.519, 4.924, 20.943], [7.969, 2.788, 19.195], [8.53, 2.944, 12.703], [2.972, 8.193, 20.233], [5.184, 5.472, 18.649], [4.992, 2.796, 19.2], [9.258, 8.616, 15.524], [4.767, 8.569, 15.323], [9.907, 6.658, 18.849]]}, "structure_after_r2SCAN": {"cell_angstrom": [10.5, 10.5, 30.0], "elements": "O O O O O O O O O O Si O O Si O Si O Si Si Si O O Si O Si Si O O O O O O O O O Si Si Si Si O O O O Si Si Si Si O O O O O O Si O Si Si Si O Si Si O O O Si O O O O O O O O O Hf O O Hf O O O O Hf Hf O Hf Hf O O O O O O O Hf Hf Hf O O O Hf O O O O Hf O O O O O Hf Hf O O O O Hf O O O Hf Hf O O Hf Hf O O O Hf O Hf O O Hf Hf O Hf O Hf O O O O O O Yb Yb O Yb O Ta Yb O O O O O O O O O Yb Yb Ta", "tags": "1111110101100110011011001100011111101000000011001010110101000101010000002122121222221111211211111221122111122212122222112121221122222111112122111111111111111111111111", "positions_angstrom": [[1.22, 6.244, 10.762], [2.417, 7.19, 12.964], [1.739, 2.712, 18.776], [1.461, 0.35, 10.068], [9.729, 4.907, 11.446], [0.971, 8.004, 15.129], [4.453, 9.65, 7.203], [10.15, 1.273, 14.079], [8.537, 1.467, 6.754], [9.232, 7.41, 11.022], [2.496, 6.05, 11.799], [7.376, 3.233, 5.441], [0.946, 4.693, 7.443], [2.28, 3.725, 13.871], [5.684, 0.059, 10.971], [6.876, 3.673, 9.365], [5.668, 2.308, 6.966], [5.949, 9.225, 11.858], [1.642, 1.892, 10.588], [7.638, 4.477, 6.482], [7.298, 4.446, 10.714], [6.987, 2.09, 9.805], [7.037, 1.801, 6.226], [3.736, 7.984, 9.262], [10.194, 2.439, 12.957], [10.451, 10.285, 9.933], [4.227, 7.091, 6.855], [0.634, 2.072, 7.035], [2.06, 8.692, 7.336], [0.39, 10.351, 16.157], [2.671, 4.642, 12.604], [3.855, 6.038, 10.895], [7.466, 9.094, 12.304], [0.305, 2.082, 11.526], [9.517, 8.357, 13.483], [10.15, 5.696, 7.467], [1.868, 8.464, 13.838], [1.544, 3.213, 7.772], [5.978, 0.838, 9.614], [6.539, 0.26, 5.85], [0.088, 8.867, 9.169], [5.784, 6.479, 8.832], [7.687, 3.846, 7.98], [4.573, 2.698, 8.092], [9.013, 8.684, 12.02], [4.78, 7.022, 10.013], [0.469, 8.68, 7.587], [9.09, 5.178, 6.342], [5.655, 7.877, 11.043], [5.279, 3.87, 9.007], [4.968, 9.528, 13.094], [10.352, 9.984, 6.811], [2.957, 1.898, 11.467], [10.049, 1.165, 15.701], [9.738, 0.863, 8.941], [8.317, 4.387, 11.975], [5.798, 6.813, 7.224], [10.1, 6.155, 10.484], [4.536, 1.378, 9.048], [9.944, 0.983, 7.341], [3.575, 8.362, 7.673], [9.612, 9.998, 11.268], [6.461, 5.6, 6.396], [0.686, 3.488, 13.689], [6.073, 9.755, 7.066], [3.186, 2.31, 14.113], [9.519, 5.755, 8.96], [6.605, 8.215, 6.914], [3.15, 3.108, 7.432], [6.627, 10.364, 8.482], [1.504, 2.949, 9.36], [10.481, 7.232, 7.07], [5.23, 1.774, 22.509], [7.69, 5.345, 13.133], [1.728, 8.495, 23.899], [1.725, 9.749, 22.316], [3.016, 5.017, 18.318], [6.976, 5.911, 22.798], [6.532, 2.345, 16.622], [1.73, 7.024, 22.511], [6.976, 4.536, 24.269], [8.724, 9.751, 22.316], [10.477, 5.912, 22.799], [5.229, 3.244, 23.9], [2.163, 10.571, 18.45], [3.772, 6.98, 18.645], [1.734, 4.347, 20.141], [9.456, 7.573, 17.17], [8.727, 7.027, 22.509], [8.525, 0.26, 18.513], [8.341, 7.921, 19.475], [1.73, 4.498, 22.319], [0.506, 5.048, 18.253], [6.978, 10.495, 20.719], [1.821, 3.934, 17.109], [1.794, 9.667, 20.154], [3.683, 1.849, 19.005], [3.479, 2.096, 24.326], [3.477, 4.537, 24.277], [3.418, 3.231, 20.511], [8.871, 4.52, 20.245], [10.472, 2.098, 24.326], [3.479, 7.348, 24.327], [5.712, 8.103, 19.142], [10.513, 3.316, 20.489], [4.76, 2.258, 15.55], [5.423, 3.953, 14.656], [6.977, 9.788, 24.274], [8.728, 1.779, 22.5], [5.227, 7.026, 22.507], [3.531, 0.502, 20.653], [10.475, 0.661, 22.8], [5.041, 4.565, 20.232], [6.976, 7.345, 24.326], [10.477, 7.347, 24.325], [5.233, 9.75, 22.314], [5.224, 4.499, 22.318], [3.477, 0.662, 22.799], [5.414, 6.909, 14.227], [3.464, 5.834, 20.644], [1.726, 1.774, 22.516], [5.18, 9.706, 20.156], [5.229, 8.495, 23.898], [10.483, 0.45, 20.588], [3.478, 9.788, 24.268], [8.727, 3.245, 23.895], [6.939, 0.388, 17.123], [3.502, 2.508, 17.005], [8.727, 4.503, 22.313], [6.982, 2.094, 24.323], [8.726, 8.496, 23.9], [10.476, 4.539, 24.27], [6.98, 0.659, 22.798], [3.989, 7.994, 16.969], [5.335, 0.377, 15.615], [7.158, 7.224, 18.021], [8.811, 9.703, 20.183], [7.15, 5.759, 16.26], [1.727, 3.247, 23.903], [8.526, 0.527, 15.851], [3.478, 5.909, 22.803], [10.472, 9.789, 24.271], [5.249, 0.396, 18.526], [8.481, 5.65, 18.575], [1.644, 7.455, 18.197], [10.641, 8.535, 19.879], [2.394, 4.474, 15.308], [10.178, 1.884, 18.895], [6.958, 4.027, 17.793], [1.582, 9.659, 12.8], [3.236, 0.388, 12.862], [10.466, 5.897, 20.588], [6.448, 5.478, 14.543], [2.062, 9.078, 16.739], [3.035, 9.293, 14.774], [10.507, 2.427, 16.638], [6.962, 8.816, 16.622], [6.95, 5.198, 20.727], [8.377, 3.046, 19.009], [8.666, 2.984, 12.721], [3.394, 8.48, 20.031], [5.586, 5.739, 18.476], [5.417, 3.058, 19.021], [9.454, 8.84, 15.459], [5.063, 8.767, 15.212], [10.306, 6.912, 18.712]]}, "run_times": ["melt and quench of 2 cells with the learned potential PET-MAD, 64 runs (166 atoms): 2,061 to 5,567 s each on 4 vCPUs (AMD EPYC, Intel Xeon).", "r²SCAN relaxation in VASP, 128 runs (166 atoms): 935 to 7,889 s each on 16 vCPUs (AMD EPYC, Intel Xeon).", "HSE06 single point in VASP, 4 runs (166 atoms): 1,552 to 1,945 s each on 16 vCPUs (AMD EPYC)."]}